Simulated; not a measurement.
{"formula": "Cu2Zn5Ga12", "space_group": "C2/m", "property": "electric field gradients and quadrupole couplings", "method": {"name": "r²SCAN", "program": "dft", "known_error": "In our tests on 74 crystals, 83 quadrupole couplings of various elements lay typically 10% from the measured ones, and within 25% four times in five, though small ones can be far off."}, "notes": ["The gradients are for atoms at rest. Vzz is the tensor's principal value of largest size. A coupling is the size of eQVzz/h, for the isotope's tabulated quadrupole moment Q (Stone, IAEA, INDC(NDS)-0833, 2021). A site's number counts its element's sites in the structure's order."], "caution": "Some of these results are doubtful; see the notes after them.", "structure": {"cell": {"a": 12.019, "b": 7.885, "c": 7.119, "beta": 104.73}, "sites": [["Cu", "4g", 0, 0.2741, 0], ["Zn", "2c", 0, 0, 0.5], ["Zn", "4i", 0.2214, 0, 0.5181], ["Zn", "4i", 0.3449, 0, 0.0432], ["Ga", "4i", -0.0573, 0, 0.8141], ["Ga", "4i", 0.4255, 0, 0.7146], ["Ga", "8j", 0.0758, 0.2689, 0.6728], ["Ga", "8j", 0.2122, 0.2287, 0.1747]], "relaxed_in": "r²SCAN", "starting_structure": "a calculated one from the Alexandria database"}, "values": {"sites": {"Cu": {"Vzz_1e21_V_per_m2": 0.52, "asymmetry": 0.9, "Vzz_axis": "towards a neighbouring Ga", "isotope": "63Cu", "quadrupole_coupling_size_MHz": 2.74, "highest_NQR_line_MHz": 1.55}, "Zn1": {"Vzz_1e21_V_per_m2": 2.28, "asymmetry": 0.79, "isotope": "67Zn", "quadrupole_coupling_size_MHz": 6.72, "highest_NQR_line_MHz": 1.84}, "Zn2": {"Vzz_1e21_V_per_m2": -6.47, "asymmetry": 0.22, "isotope": "67Zn", "quadrupole_coupling_size_MHz": 19.1, "highest_NQR_line_MHz": 5.67}, "Zn3": {"Vzz_1e21_V_per_m2": 2.28, "asymmetry": 0.94, "isotope": "67Zn", "quadrupole_coupling_size_MHz": 6.73, "highest_NQR_line_MHz": 1.8}, "Ga1": {"Vzz_1e21_V_per_m2": 2.11, "asymmetry": 0.49, "isotope": "69Ga", "quadrupole_coupling_size_MHz": 8.74, "highest_NQR_line_MHz": 4.54}, "Ga2": {"Vzz_1e21_V_per_m2": -4.72, "asymmetry": 0.54, "isotope": "69Ga", "quadrupole_coupling_size_MHz": 19.5, "highest_NQR_line_MHz": 10.2}, "Ga3": {"Vzz_1e21_V_per_m2": 7.32, "asymmetry": 0.22, "isotope": "69Ga", "quadrupole_coupling_size_MHz": 30.3, "highest_NQR_line_MHz": 15.2}, "Ga4": {"Vzz_1e21_V_per_m2": -6.84, "asymmetry": 0.84, "isotope": "69Ga", "quadrupole_coupling_size_MHz": 28.3, "highest_NQR_line_MHz": 15.7}}}, "ground_state": {"method": "r²SCAN", "program": "dft", "energy_above_hull_meV_per_atom": 115, "magnetic_order": "none"}, "notes_on_the_results": {"notes": ["At Cu, a coarser mesh of k-points changes the gradient by 18%.", "By Löwdin's projections, Cu's d orbitals hold 9.71 electrons, and dxy + dx²−y² − (dxz + dyz)/2 − dz² is −0.02, with z along the axis of Vzz. These counts move charge from anions to cations, so they compare only between sites with like neighbours, and to about 0.03 electron. A positive imbalance makes Vzz more positive, but uneven p orbitals, which aren't counted, often outweigh it.", "At Zn1, Zn2, Zn3, Ga1, Ga2, Ga3 and Ga4, a coarser mesh of k-points may change the gradient by up to a quarter, or by 0.04 × 10²¹ V/m² where it is small.", "Where the asymmetry is near 1, Vzz's sign and axis say little.", "The remaining notes are on the crystal's structure and ground state.", "The crystal's relaxation moved far from the starting structure."]}, "run_times": {"this_property": ["r²SCAN single point with electric field gradients, 2 runs (19 atoms): 48 s (648 k-points) and 50 s (336 k-points) on 16 vCPUs.", "r²SCAN single point (19 atoms, 324 k-points): 60 s on 16 vCPUs (Intel Xeon).", "Together these used 42 vCPU-minutes."]}}